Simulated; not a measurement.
{"material": "amorphous As₃₂S₆₃Se₅", "family": "infrared chalcogenide glasses", "design": {"base": "S", "second": "As", "second_percent": 32, "third": "Se", "third_percent": 5, "fourth": null, "fourth_percent": 0}, "nominal_atomic_percent": {"As": 32.0, "S": 63.0, "Se": 5.0}, "method": "One cell of this glass, which learned potentials quenched from the melt and DFT then relaxed. One cell's values scatter about the glass's. The melts were cooled under a load, which was chosen to bring six trial glasses near their measured densities. So fast a quench leaves more disorder than a real glass has, and the composition may really crystallise or unmix. VASP then calculated the cells in r²SCAN+rVV10 at one k-point, without spin. A cell counts as relaxed if no force is over 0.15 eV/Å. A learned potential proposes how the ions follow a strain or a field, and directions in which it slides are pinned. That can leave one cell's modulus a fifth too high. The moduli are Voigt's averages, an upper bound. Neighbours are counted within 0.4 Å of the sum of their covalent radii but not across four-membered rings, and their means are over the atoms. The mean bond length averages each kind of bond's median. The formation energy is from the elements' crystals and molecules, whose runs had their own cutoff and k-meshes, with no correction. The electrons' responses are plain r²SCAN's. The spectrum is of independent electrons on a finer mesh, with the empty bands raised by HSE06's shift. Tauc's line is fitted where α is 100,000 to 400,000 per cm. The index is at 1550 nm, from that spectrum alone. The index leaves out the defects' absorption, below the Tauc gap or under 0.25 eV in r²SCAN. A nearly gapless cell's index can be a fifth from the others'.", "check_against_measurements": {"summary": "Against measurements on chalcogenide films and glasses, this method's mean error, and its root-mean-square error in a change, were: density 3% low and 4% (32 cases, and 1 with no value); Young's modulus 14% low and 20% (32 cases); index 7% high and 11% (18 cases); dielectric constant κ 4% high and 24% (8 cases, and 2 with no value); Tauc gap 22% low and 29% (27 cases). Over amorphous materials of all sorts, they were 1% high and 2% for 50 bond lengths, and 1% high and 13% for 53 coordination numbers. Between like materials the Tauc gap did no better than predicting no change. There were too few cases to judge dielectric constant κ. No formation energy or thermal conductivity was compared.", "properties": {"density": {"bar": "met", "least_change_taken_as_resolved": "10%"}, "Young's modulus": {"bar": "missed, with an error in a change of 20%, against a bar of 13% and 44% for predicting no change", "least_change_taken_as_resolved": "22%"}, "refractive index": {"bar": "missed, with an error in a change of 11%, against a bar of 3.5% and 22% for predicting no change", "least_change_taken_as_resolved": "13%"}, "mean bond length": {"bar": "missed, with an error in a change of 2.7% among films, against a bar of 2% and 22% for predicting no change", "least_change_taken_as_resolved": "4%"}, "mean coordination number": {"bar": "missed, with an error in a change of 13% (15% among films), against a bar of 10% and 69% for predicting no change", "least_change_taken_as_resolved": "17%"}}, "failed": {"Tauc gap, between like materials": "an error in a change of 29%, against a bar of 9% and 24% for predicting no change"}}, "atoms_in_the_cell": {"As": 32, "S": 63, "Se": 5}, "density_g_per_cm3": 2.89, "youngs_modulus_gpa": 9.99, "mean_coordination": 2.32, "mean_bond_length_angstrom": 2.253, "formation_energy_ev_per_atom": -0.038, "bulk_modulus_gpa": 9.007, "shear_modulus_gpa": 3.798, "failures": [], "structure_from_the_learned_potential": {"cubic_cell_side_angstrom": 13.898, "positions_angstrom": {"As": [[13.518, 6.303, 10.706], [11.909, 0.04, 12.199], [7.181, 6.835, 12.713], [12.107, 8.619, 3.576], [0.648, 0.469, 8.646], [6.676, 4.431, 2.733], [2.517, 4.953, 9.486], [5.476, 4.962, 10.536], [9.113, 10.706, 6.14], [6.892, 2.48, 8.782], [12.542, 11.691, 2.904], [1.146, 13.676, 0.775], [11.808, 9.514, 0.024], [2.759, 12.844, 10.314], [10.945, 8.526, 8.031], [6.431, 12.386, 2.413], [8.058, 8.714, 2.197], [3.612, 6.845, 13.531], [6.954, 13.326, 5.704], [12.669, 1.692, 5.07], [3.444, 5.993, 4.234], [8.778, 6.707, 9.871], [2.126, 1.632, 5.974], [8.613, 12.593, 12.368], [11.495, 13.021, 7.264], [12.831, 3.579, 2.257], [1.964, 8.218, 8.051], [8.033, 1.2, 1.768], [9.882, 5.612, 1.411], [1.271, 8.887, 0.126], [4.469, 8.658, 5.407], [0.329, 10.832, 6.801]], "S": [[13.7, 10.814, 9.058], [8.783, 8.804, 7.332], [8.786, 5.497, 11.794], [4.677, 13.851, 11.101], [1.807, 12.667, 2.753], [6.895, 11.056, 5.902], [3.88, 3.352, 10.343], [5.706, 13.622, 7.588], [1.524, 3.154, 4.317], [12.439, 7.832, 1.491], [8.645, 0.97, 12.221], [10.058, 2.976, 8.372], [3.523, 9.639, 7.217], [10.693, 10.322, 3.062], [3.876, 11.777, 0.497], [11.734, 4.097, 12.841], [10.586, 8.058, 10.224], [1.464, 9.798, 9.696], [0.434, 0.172, 5.457], [1.441, 0.722, 10.783], [8.516, 2.438, 7.18], [12.316, 6.045, 12.641], [2.192, 12.137, 13.306], [10.862, 6.428, 7.074], [2.915, 2.582, 13.671], [7.908, 4.554, 0.827], [6.257, 0.103, 0.847], [4.787, 8.483, 0.78], [7.427, 12.103, 10.488], [12.613, 1.395, 2.796], [4.843, 3.157, 13.797], [1.142, 2.56, 7.774], [2.762, 1.23, 1.37], [4.083, 6.598, 9.918], [13.465, 9.0, 12.485], [12.08, 1.37, 10.323], [2.976, 11.033, 2.177], [7.077, 2.337, 3.488], [0.184, 8.568, 6.75], [2.814, 8.617, 12.368], [4.671, 4.361, 1.621], [2.556, 13.245, 8.072], [10.404, 1.041, 9.195], [5.625, 12.045, 11.45], [1.335, 4.998, 11.406], [12.132, 11.147, 6.062], [13.156, 3.083, 0.005], [7.099, 7.994, 10.743], [0.031, 10.032, 3.576], [5.324, 1.728, 7.324], [4.667, 6.489, 6.077], [8.52, 13.176, 2.929], [10.294, 1.105, 13.418], [2.699, 8.097, 4.079], [12.486, 4.695, 9.446], [10.599, 3.821, 2.588], [12.629, 5.521, 7.579], [1.663, 6.706, 0.779], [12.752, 11.524, 0.651], [10.661, 12.25, 11.388], [6.499, 4.677, 8.517], [10.872, 0.338, 5.434], [9.436, 12.243, 7.794]], "Se": [[5.088, 13.345, 4.192], [8.567, 8.558, 13.767], [5.927, 7.564, 2.428], [9.203, 6.912, 3.357], [1.373, 5.156, 5.199]]}}, "structure_relaxed_by_dft": {"cubic_cell_side_angstrom": 14.036, "positions_angstrom": {"As": [[13.574, 6.272, 10.821], [12.04, 0.102, 12.242], [7.213, 6.859, 12.905], [12.346, 8.677, 3.619], [0.61, 0.295, 8.951], [6.786, 4.629, 2.641], [2.409, 4.876, 9.568], [5.383, 4.757, 10.681], [9.19, 10.789, 6.171], [6.885, 2.265, 8.988], [12.746, 11.776, 2.91], [1.334, 13.864, 0.874], [12.037, 9.565, 0.128], [3.023, 12.896, 10.433], [10.817, 8.65, 8.181], [6.66, 12.65, 2.295], [8.152, 8.797, 2.182], [3.738, 6.978, 13.503], [7.016, 13.475, 5.652], [12.765, 1.651, 5.173], [3.432, 5.932, 4.509], [8.627, 6.802, 10.003], [2.041, 1.603, 6.286], [8.833, 12.848, 12.185], [11.582, 13.034, 7.248], [12.931, 3.612, 2.311], [1.936, 8.302, 8.173], [8.08, 1.385, 1.641], [10.052, 5.723, 1.415], [1.333, 8.936, 0.038], [4.5, 8.728, 5.549], [0.292, 10.936, 6.916]], "S": [[13.718, 10.805, 9.13], [8.664, 8.999, 7.476], [8.776, 5.544, 11.894], [4.926, 14.028, 11.074], [1.817, 12.764, 2.866], [7.052, 11.199, 5.539], [3.707, 3.227, 10.434], [5.677, 13.561, 7.498], [1.423, 3.185, 4.694], [12.815, 7.903, 1.536], [8.787, 1.079, 11.957], [10.017, 3.158, 8.565], [3.501, 9.721, 7.326], [10.927, 10.347, 3.034], [4.062, 11.939, 0.825], [11.802, 4.137, 13.047], [10.443, 8.152, 10.349], [1.399, 9.943, 9.784], [0.385, 0.141, 5.615], [1.467, 0.397, 11.058], [8.581, 2.258, 7.466], [12.429, 6.07, 12.8], [2.572, 12.499, 13.567], [10.764, 6.562, 7.221], [2.877, 2.688, 0.017], [8.097, 4.716, 0.777], [6.42, 0.164, 0.672], [4.843, 8.639, 0.71], [7.536, 12.081, 10.479], [12.72, 1.429, 2.883], [4.807, 3.248, 13.997], [0.981, 2.444, 8.095], [2.805, 1.356, 1.638], [4.054, 6.447, 10.028], [13.577, 9.045, 12.597], [12.452, 1.683, 10.55], [2.866, 11.093, 2.227], [6.927, 2.491, 3.29], [0.229, 8.637, 6.809], [2.902, 8.793, 12.415], [4.839, 4.755, 1.404], [2.505, 13.256, 8.234], [11.338, 1.514, 8.876], [5.839, 12.253, 11.617], [1.194, 4.882, 11.481], [12.211, 11.156, 6.131], [13.213, 3.075, 0.04], [6.969, 8.033, 10.941], [0.087, 10.145, 3.681], [5.346, 1.54, 7.469], [4.785, 6.578, 6.221], [8.668, 13.599, 2.882], [10.292, 1.129, 13.337], [2.79, 8.066, 4.173], [12.468, 4.78, 9.489], [10.7, 3.853, 2.55], [12.577, 5.743, 7.689], [1.787, 6.763, 0.617], [13.088, 11.529, 0.678], [10.889, 12.591, 11.134], [6.429, 4.443, 8.656], [10.995, 0.229, 5.429], [9.452, 12.417, 7.742]], "Se": [[5.218, 13.547, 4.047], [8.685, 8.561, 13.904], [5.943, 7.805, 2.429], [9.338, 7.006, 3.354], [1.398, 5.171, 5.619]]}}, "run_times": ["melt and quench on a learned NEP in LAMMPS, and an anneal on PET-MAD-S 1.6, 6 runs (100 atoms): 722 to 1,565 s each on 4 vCPUs (AMD EPYC, Intel Xeon).", "r²SCAN+rVV10 relaxation in VASP, 6 runs (100 atoms): 916 to 4,381 s each on 16 vCPUs (AMD EPYC, Intel Xeon).", "r²SCAN response to a field in VASP, 3 runs (100 atoms): 852 to 4,951 s each on 16 vCPUs (AMD EPYC, Intel Xeon).", "r²SCAN+rVV10 force constants in VASP, 2 runs (100 atoms): 557 to 943 s each on 16 vCPUs (AMD EPYC).", "r²SCAN+rVV10 elastic constants in VASP, 4 runs (100 atoms): 800 to 2,419 s each on 16 vCPUs (AMD EPYC, Intel Xeon).", "HSE06 levels in VASP, 4 runs (100 atoms): 175 to 1,424 s each on 16 vCPUs (AMD EPYC, Intel Xeon).", "r²SCAN optical spectrum in VASP, 4 runs (100 atoms): 330 to 988 s each on 16 vCPUs (AMD EPYC, Intel Xeon).", "r²SCAN+rVV10 force constants in VASP, with no result: 273 s on 16 vCPUs (AMD EPYC).", "r²SCAN+rVV10 elastic constants in VASP, with no result, 2 runs: 800 to 1,642 s each on 16 vCPUs (AMD EPYC, Intel Xeon).", "r²SCAN response to a field in VASP, with no result: 125 s on 16 vCPUs (AMD EPYC)."]}